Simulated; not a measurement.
{"formula": "TlBSe3", "space_group": "Cc", "property": "refractive index and optical absorption", "method": {"name": "r²SCAN by independent particles, moved to HSE06's gap, without excitons, local fields, phonons or spin–orbit coupling", "program": "dft", "known_error": "In our tests on 54 crystals with direct gaps over 1.2 eV, it missed the refractive index measured below the gap by 3% on average, while Abbe numbers were about a quarter too high, and absorption near the edge was often only half the measured."}, "notes": ["If p, d or f levels of Tl form a band edge, spin–orbit coupling mixes them, which can brighten a weak or forbidden transition, though not one that parity forbids, and can shrink the spread between polarisations.", "The onsets share the error of HSE06's gap. In our tests on 150 semiconductors to which it gave 1 to 4 eV, HSE06 missed the measured gap by 0.3 eV on average, and was up to about 1 eV too narrow in ionic ones.", "Coordinates of k are in the reciprocal axes of the conventional cell."], "caution": "Some of these results are doubtful; see the notes after them.", "values": {"refractive_index_at_long_wavelengths": 2.67, "electronic_permittivity": 7.14, "refractive_index_at_589_nm": 3.02, "refractive_index_at_589_nm_by_polarisation": {"at 13° from a": 2.83, "along b": 2.97, "at 14° from c": 3.26}, "birefringence_at_long_wavelengths": 0.317, "birefringence_at_589_nm": 0.437, "abbe_number": null, "onset_of_direct_absorption_at_1_per_μm_eV": 2.22, "onset_above_band_gap_eV": 0.56, "onset_of_direct_absorption_at_10_per_μm_eV": 2.56, "direct_absorption_at_589_nm_per_μm": 0, "efficiency_of_an_ideal_solar_cell_0.5_μm_thick_by_direct_absorption_percent": 12.5}, "structure": {"cell": {"a": 7.366, "b": 12.324, "c": 6.207, "beta": 116.77}, "sites": [["Tl", "4a", 0, 0.169, 0], ["B", "4a", 0.0341, 0.4774, 0.5981], ["Se", "4a", 0.208, 0.4481, 0.9583], ["Se", "4a", 0.2748, 0.066, 0.5415], ["Se", "4a", 0.4214, 0.1643, 0.9096]], "relaxed_in": "r²SCAN", "starting_structure": "a measured one from the Crystallography Open Database"}, "ground_state": {"method": "r²SCAN", "program": "dft", "energy_above_hull_meV_per_atom": 5, "magnetic_order": "none"}, "notes_on_the_results": {"notes": ["Every transition is moved up by 0.53 eV, which makes the least direct gap 2.19 eV, as in HSE06. The band gap in HSE06 is 1.66 eV, and without phonons nothing is absorbed between the two.", "The transition across r²SCAN's least direct gap, at a point near k = (0.03, 1, 0.28), is weak: its Kane energy 2|p|²/m is 0.82 eV, as a mean over polarisations. The first transition at that point whose mean Kane energy is 1 eV or more lies 1.60 eV higher.", "Some polarisation reaches 1 per μm at 2.19 eV, and at 2.37 eV all of them do, a spread of 0.17 eV. The first polarisation lies at 26° from c and the last at 49° from a, 86° apart.", "Up to 9 eV, the mean ε₂, smoothed, has peaks of 4.2 at 3.0 eV and 11 at 5.5 eV.", "The mean index rises by 0.3851 from 656 to 486 nm, for an Abbe number of 5.3, which doesn't count, since the crystal absorbs at or near those wavelengths.", "Sunlight (AM1.5G) offers 23.7 mA/cm² above the band gap of 1.66 eV, of which a film 500 nm thick on a mirror, with no reflection at its front, absorbs 10.2 by direct transitions. With only the radiative loss of a perfect absorber with that gap, a film's efficiency would be 12.5%. With so indirect a gap a real film also absorbs with a phonon's help, as silicon does, and could be far more efficient.", "Spin–orbit coupling, which is left out, narrows the least direct gap by 0.13 eV, and may move the onsets by as much. The absorption at 589 nm could then be much stronger.", "The remaining notes are on the crystal's structure and ground state.", "An estimate puts this formula's other structure higher. It rests on a stored DFT result in the DFT code's r²SCAN+rVV10, shifted by a fit to the scale of the DFT code's r²SCAN. Only the shift depends on a structure that a learned potential relaxed.", "Without spin–orbit coupling, a narrow gap in r²SCAN of a compound of Sb, Te, Hg or Tl can be too wide as well as too narrow."]}, "run_times": {"this_property": ["HSE06 single point with band energies (10 atoms, 75 k-points, bands at 9 k-points): 50 s on 16 vCPUs (AMD EPYC).", "r²SCAN single point with independent-particle optics, 2 runs (10 atoms, 80 k-points): 29 s (1 k-point for the optics, 18 empty bands) and 6.4 min (47 empty bands) on 4 vCPUs (AMD EPYC).", "Together these used 41 vCPU-minutes."]}}